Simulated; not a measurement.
{"formula": "CaIrBr6", "space_group": "C2/m", "property": "effective masses", "method": {"name": "r²SCAN+rVV10 without spin–orbit coupling or phonons, as the bare bands' conductivity masses, averaged over each edge's carriers at 300 K", "program": "The DFT code and BoltzTraP2 26.3.1"}, "notes": ["A carrier's mass is the harmonic mean over directions.", "The distance to the next band is the least at one k-point, among the states within 0.1 eV of the edge.", "A density-of-states mass is that of one band with both spins which would hold as many carriers.", "Spin–orbit coupling on its heavy atoms can change the masses markedly.", "The moments are held in their order, which a real crystal may have lost at 300 K. Another order, even of nearly the same energy, can halve or double a heavy mass.", "Coordinates of k are in the reciprocal axes of the conventional cell.", "The remaining notes are on the crystal's structure and ground state.", "The ground state's two gaps alone don't show whether spin–orbit coupling has inverted the bands.", "Without a U, the gap in r²SCAN+rVV10 of a compound with moments on an open d shell can be several times too narrow.", "The magnetic orders were compared without spin–orbit coupling, which is strong on Ir, and can change which is lowest.", "r²SCAN+rVV10 can choose the wrong magnetic order, or give one to a crystal that really has none."], "caution": "Some of these results are doubtful; see the notes after them.", "structure": {"cell": {"a": 8.134, "b": 10.172, "c": 6.939, "beta": 112.14}, "sites": [["Ca", "2a", 0, 0, 0], ["Ir", "2c", 0, 0, 0.5], ["Br", "4i", 0.2705, 0, 0.4231], ["Br", "8j", 0.1321, 0.1746, 0.7681]], "relaxed_in": "r²SCAN+rVV10", "starting_structure": "a calculated one from the Alexandria database"}, "values": {"electron_mass_mₑ": 4.5, "electron_masses_by_direction_mₑ": {"along b": 2.3, "at 3° from a": 5.0, "at 3° from the normal to the ab plane": 44}, "electron_density_of_states_mass_mₑ": 3.5, "effective_density_of_conduction_states_at_300_K_per_cm3": 1.6e+20, "conduction_bottom_at": "Γ", "distance_to_the_next_conduction_band_of_its_spin_eV": 1.85, "distance_to_the_conduction_bottom_of_the_other_spin_eV": 1.72, "hole_mass_mₑ": 4.4, "hole_masses_by_direction_mₑ": {"at 5° from a": 3.6, "along b": 3.7, "at 5° from the normal to the ab plane": 7.8}, "hole_density_of_states_mass_mₑ": 3.7, "effective_density_of_valence_states_at_300_K_per_cm3": 1.8e+20, "valence_top_at": "Γ", "distance_to_the_next_valence_band_of_its_spin_eV": 0.07, "distance_to_the_valence_top_of_the_other_spin_eV": 0.18}, "ground_state": {"method": "r²SCAN+rVV10", "program": "dft", "energy_above_hull_meV_per_atom": 96, "magnetic_order": "ferromagnetic", "kind_of_order_is_decided_in_this_method": false}, "notes_on_the_results": {"notes": ["HSE06 puts the conduction bottom near k = (0.17, 0, 0.35), so the electrons' masses may differ from these.", "HSE06 puts the valence top near k = (0, 0.56, 0.5), so the holes' masses may differ from these.", "The gap of these bands, 0.13 eV, is well under HSE06's, 1.10, so their edges may be other states than the real ones, or have other shapes.", "The remaining notes are on the crystal's structure and ground state.", "The magnetic order is undecided, since the lowest states are too close to rank with confidence."], "on_the_method": {"known_error": "We have no test on magnets or on bands as narrow as its electrons' and holes', whose masses depend strongly on the functional, and whose real carriers often hop as small polarons."}}, "run_times": {"this_property": ["r²SCAN+rVV10 single point with band energies, 5 runs (8 atoms, 200 k-points, spin-polarised): from 15 s (bands at 68 k-points) to 31 s (bands at 320 k-points) on 16 vCPUs (Intel Xeon), summing to 1.9 min.", "BoltzTraP2, band interpolation and Boltzmann transport (8 atoms, 7 bands, 391 irreducible k-points): 5 s on 4 vCPUs (AMD EPYC).", "Together these used 30 vCPU-minutes."]}}